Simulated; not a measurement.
{"formula": "Ga7AlP8", "space_group": "F-43m", "property": "point defect", "of": {"defect": "P vacancy", "site": ["P", "16e", 0.875, 0.875, 0.875]}, "method": {"name": "DD-RSH-CAM supercell at one k-point, with the atoms held where r²SCAN left them after a search in PBEsol, and corrected for its size", "program": "VASP 6.6.1, with our DFT code for the band gap and the permittivities, and pydefect 0.10.1 for the correction", "known_error": "Seven anion vacancies' levels were 0.2 eV from measured ones on average."}, "notes": ["The remaining notes are on the crystal's structure and ground state.", "The gap in r²SCAN is typically 20 to 30% too narrow, by our tests."], "caution": "Some of these results are doubtful; see the notes after them.", "structure": {"cell": {"a": 10.912}, "sites": [["Ga", "4a", 0, 0, 0], ["Ga", "24g", 0.0001, 0.25, 0.25], ["Al", "4b", 0.5, 0.5, 0.5], ["P", "16e", 0.375, 0.375, 0.375], ["P", "16e", 0.875, 0.875, 0.875]], "relaxed_in": "r²SCAN", "starting_structure": "an ordered model of a disordered alloy, made by putting other elements into a structure from the Materials Project or the Crystallography Open Database and relaxing it with the learned potential PET-OMat"}, "values": {"host_band_gap_eV": 2.33, "stable_charges": [3, 1, 0, -1, -3], "further_charges_may_be_stable": true, "transition_levels": [{"charges": "+3/+1", "above_valence_band_eV": 0.22, "below_conduction_band_eV": 2.11}, {"charges": "+1/0", "above_valence_band_eV": 1.33, "below_conduction_band_eV": 1.0}, {"charges": "0/-1", "above_valence_band_eV": 1.38, "below_conduction_band_eV": 0.96}, {"charges": "-1/-3", "above_valence_band_eV": 2.05, "below_conduction_band_eV": 0.28}]}, "ground_state": {"method": "r²SCAN", "program": "our DFT code", "energy_above_hull_meV_per_atom": 2, "magnetic_order": "none"}, "notes_on_the_results": {"notes": ["Charges from +3 to −3 were calculated, in a supercell of 64 atoms whose images lie 10.9 Å apart. There, at one mean-value k-point, away from Γ, VASP relaxed 22 defect structures with PBEsol, and then, with r²SCAN, the best at each charge that the defect held. A relaxation stops, often at its first step in the second functional, once it is predicted to gain under 4 meV more in the first or 8 meV in the second, and that gain is counted. One that runs out of steps may have up to 50 meV left. The size correction (after Kumagai and Oba) uses a static permittivity of 11.2. Of two sites it is on the one that is lowest at a charge of +3, by 0.79 eV in PBEsol. Its other charges were started only there, and on another site its levels may differ.", "VASP then ran DD-RSH-CAM on seven of the defect's structures and on the perfect cell, with the atoms held. Those are the states that were stable in r²SCAN or might become so, and the hybrid hasn't tested any other charge. The valence-band top is the perfect cell's highest level, moved by r²SCAN's step from its k-point to the true top, and the gap of 2.3 eV is DD-RSH-CAM's by our DFT code. DD-RSH-CAM's share of exact exchange falls from 100% at short range to 11% at long range, which is the inverse of the crystal's electronic permittivity, and is half way between at 0.4 Å.", "As the Fermi level rises through the gap, the defect's charge goes from +3 to +1, then 0, then −1, then −3. (+3/+1) lies 0.22 eV above the valence-band top and 2.11 eV below the conduction-band bottom. It takes more than one electron at once, but there the charge +2 lies 0.09 eV higher, so near that a negative U isn't shown. (+1/0) lies 1.33 eV above the valence-band top and 1.00 eV below the conduction-band bottom. (0/−1) lies 1.38 eV above the valence-band top and 0.96 eV below the conduction-band bottom. (−1/−3) lies 2.05 eV above the valence-band top and 0.28 eV below the conduction-band bottom. It takes more than one electron at once, but there the charge −2 lies 0.09 eV higher, so near that a negative U isn't shown.", "Counting from the valence-band top, the study from r²SCAN's energies, in HSE06's gap of 2.3 eV, has (+3/+1) at 0.20 eV; (+1/0) at 1.23 eV; (0/−1) at 1.33 eV; (−1/−3) at 1.72 eV. That puts (+3/+1) 2.07 eV, (+1/0) 1.04 eV, (0/−1) 0.94 eV and (−1/−3) 0.55 eV below HSE06's conduction-band bottom.", "At a charge of +3, its 4 nearest Ga (at first 2.36 Å away) move about 0.5 Å outwards. At a charge of +1, its 4 nearest Ga (at first 2.36 Å away) move by up to 0.4 Å outwards and 0.2 Å inwards. At a charge of 0, with one unpaired electron and 46% of the atoms' spin on one Ga, its 4 nearest Ga (at first 2.36 Å away) move about 0.15 Å inwards. At a charge of −1, its 4 nearest Ga (at first 2.36 Å away) move about 0.3 Å inwards. At a charge of −3, one Ga atom nearby moves 2.3 Å, into the empty site, and then has 3 Ga at 2.38 Å.", "That near the valence-band top, and at so high a charge, (+3/+1) may not lie in the gap at all, given the error of the correction for the cell's size. That near the conduction-band bottom, and at so high a charge, (−1/−3) may not lie in the gap at all, given the error of the correction for the cell's size.", "At a charge of −3 it has in effect become Ga on P's site beside a vacancy of Ga. No barrier to that change was calculated, so a plain vacancy may persist, with other levels. Only the nearest neighbours are listed, so longer bonds may be left out.", "The charge 0 is stable by only 0.02 eV, which is within this method's error, so it may not be stable at all."]}, "run_times": {"this_property": ["Our DFT code, r²SCAN DFPT permittivity and Born charges with their ground state (16 atoms, 4×4×4 k-mesh, 4×4×4 k-mesh for the density and further k-points of its own for the field's response): 19 s on 16 vCPUs (AMD EPYC).", "Our DFT code, RPA@r²SCAN dielectric matrix at one q-point with its ground state (16 atoms, 1 k-point, 1,355 empty bands, 150 eV screening cutoff): 18 s on 16 vCPUs (AMD EPYC).", "Our DFT code, DD-RSH-CAM single point (16 atoms, 3×3×3 k-mesh): 26 s on 16 vCPUs (AMD EPYC).", "Our DFT code, DD-RSH-CAM's screened stand-in single point with band energies (16 atoms, 3×3×3 k-mesh, bands at 2 k-points): 34 s on 16 vCPUs (AMD EPYC).", "Our DFT code, r²SCAN single point (16 atoms, 3×3×3 k-mesh): 6 s on 4 vCPUs (AMD EPYC).", "Our DFT code, HSE06 single point with band energies (16 atoms, 3×3×3 k-mesh, bands at 2 k-points): 29 s on 16 vCPUs (AMD EPYC).", "Our DFT code, r²SCAN single point with band energies (16 atoms, 4×4×4 k-mesh, bands at 4 k-points): 12 s on 4 vCPUs (AMD EPYC).", "Our DFT code, r²SCAN DFPT Γ-point phonons, permittivity and Born charges with their ground state (16 atoms, 4×4×4 k-mesh, 4×4×4 k-mesh for the density and further k-points of its own for the field's response): 49 s on 16 vCPUs (AMD EPYC).", "pydefect, finite-size charge corrections, 31 runs: 2 to 3 s each on 4 vCPUs, summing to 63 s.", "Its runs, timed or not, include those on the perfect crystal, and the semilocal search for the defect's structures."]}}